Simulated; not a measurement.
{"formula": "NiF3", "space_group": "C2/m", "property": "relaxed structure and formation energy", "method": {"name": "r²SCAN+U+rVV10 (U = 2.4 eV on Ni)", "program": "dft", "known_error": "On oxides and halides with a U in our tests, it missed measured formation enthalpies by 0.03 eV per atom and volumes by 2% on average; but in 131 F-rich crystals, r²SCAN+rVV10, mostly without a U, made every volume smaller than the measured one, by 6% on average. Its competing phases and elements may have used any of our builds. Put on one zero, their energies agreed within 0.13 meV per atom in nine of ten, but about one magnetic run in fifty ended in another state."}, "notes": ["The hull is built from a list of measured and predicted phases of these elements, in the same method. Most of those were relaxed by a learned potential and then loosely by DFT, which in a few left the potential's cell as it was.", "The energies of the metals with a U, and of O₂, F₂ and Cl₂, each have a shift that is fitted to measured formation enthalpies.", "In our tests on fluorides of Cr and Co, the method favoured the metal's higher valence by about 0.2 eV per metal atom, which bears on the energy above the hull.", "A label such as F1 counts that element's sites, in the structure's order.", "The formation energy is relative to Ni's fitted energy and F₂'s fitted energy.", "Its gap is called direct or indirect in the zone of the magnetic cell, which is twice as large as the crystal's primitive cell and folds its bands.", "In our tests on five chlorides and bromides, the gap in r²SCAN with a U was up to 1.5 eV too narrow. We have tested no fluoride, whose gap may be several eV too narrow.", "r²SCAN+U+rVV10 can choose the wrong magnetic order, or give one to a crystal that really has none."], "caution": "Some of these results are doubtful; see the notes after them.", "structure": {"cell": {"a": 5.097, "b": 8.31, "c": 4.79, "beta": 114.58}, "sites": [["Ni", "4g", 0, 0.1675, 0], ["F", "4i", 0.2215, 0, 0.2314], ["F", "8j", 0.2472, 0.3189, 0.2284]], "relaxed_in": "r²SCAN+U+rVV10 (U = 2.4 eV on Ni)", "before_relaxation": {"source": "a guess, made by putting other elements into a known structure and scaling its cell", "space_group": "C2/m", "cell": {"a": 4.615, "b": 7.986, "c": 4.838, "beta": 107.49}, "sites": [["Ni", "4g", 0, 0.1667, 0], ["F", "4i", 0.2135, 0, 0.2234], ["F", "8j", 0.2481, 0.3222, 0.2224]]}}, "values": {"formation_energy_eV_per_atom": -1.765, "energy_above_hull_meV_per_atom": 79, "band_gap_eV": 1.18, "gap_is_direct": false, "least_direct_gap_eV": 1.21, "density_g_per_cm3": 4.16, "volume_Å3_per_atom": 11.53, "magnetic_order": "antiferromagnetic", "kind_of_order_is_decided_in_this_method": true, "net_moment_μB_per_formula_unit": 0.0, "dimensions_of_bonding": 2, "is_polar": false, "nearest_neighbours_Å": {"Ni–F": 1.79}, "neighbours": {"Ni": "6 F (2 at 1.79, 2 at 1.84 and 2 at 2.01 Å) [NiF₆ octahedron, uneven bonds, angles 81 to 95°]", "F1": "2 Ni at 1.84 Å (98° apart)", "F2": "2 Ni at 1.79 and 2.01 Å (99° apart)"}, "shortest_distances_of_other_pairs_Å": {"Ni–Ni": 2.78}, "lowest_mixture_of_other_formulas": [{"formula": "Ni2F7", "space_group": "P2_1", "share_of_atoms": 0.75, "formation_energy_eV_per_atom": -1.561, "structure_is_by_analogy": true}, {"formula": "NiF2", "space_group": "P4_2/mnm", "share_of_atoms": 0.25, "formation_energy_eV_per_atom": -2.294, "structure_is_from": "the Materials Project"}], "energy_above_that_mixture_meV_per_atom": -21}, "notes_on_the_results": {"notes": ["DFT reaches this structure both by itself and after a learned potential has taken the relaxation's first steps. No distortion of lower symmetry was looked for, except any that an order of spins or orbitals brings, so the crystal may be unstable against one.", "Through its 6 F, Ni shares edges with 3 Ni.", "The strongest bonds, judged by their lengths, form layers, and the shortest contact between those is F–F at 2.80 Å.", "The crystal lies 79 meV per atom above another structure of this formula, one from the Materials Project in space group R-3. That structure has a formation energy of −1.844 eV per atom and 10.4 Å³ per atom, and is listed with 8 atoms in its primitive cell. On its own mesh of k-points, that structure's gap is 1.4 eV in r²SCAN+U+rVV10 (a full calculation may find another magnetic order, and a gap that differs by about 1 eV). The Materials Project or the COD lists a sample in that space group.", "Occupations of the d shells' natural orbitals, out of 1 for each spin, with U = 2.4 eV on Ni: Ni, majority 1.00 × 3, 0.99, 0.49 and minority 1.00 × 3, 0.30, 0.20.", "The electrons with a U may settle in several states, and this is the lowest that a search found in this cell."]}, "run_times": {"relaxation_and_ground_state": ["The learned potential PET-OMat, first guess at the structure, which DFT may not use (8 atoms): 13 s on 4 vCPUs (AMD EPYC).", "r²SCAN+U+rVV10 single point, 34 runs: from 6 s (8 atoms, 120 k-points, light settings) to 22 s (8 atoms, 240 k-points, spin-polarised, light settings) on 4 vCPUs (AMD EPYC), summing to 7.3 min.", "r²SCAN+U+rVV10 single point, 22 runs (spin-polarised): from 6 s (16 atoms, 75 k-points, light settings) to 21 s (8 atoms, 8×8×8 k-mesh) on 16 vCPUs (AMD EPYC), summing to 3.9 min.", "r²SCAN+U+rVV10 search for the lowest filling of the orbitals, 7 runs (spin-polarised, light settings): from 19 s (16 atoms, 18 k-points) to 2.4 min (8 atoms, 30 k-points) on 4 vCPUs (AMD EPYC), summing to 10 min.", "r²SCAN+U+rVV10 relaxation, 13 runs (spin-polarised): from 7 s (8 atoms, 5×5×5 k-mesh, 2 steps) to 57 s (16 atoms, 126 k-points, 16 steps) on 16 vCPUs (AMD EPYC), summing to 5.5 min.", "r²SCAN+U+rVV10 single point with band energies, 2 runs (16 atoms, 256 k-points, spin-polarised): 15 s (bands at 10 k-points) and 32 s (bands at 124 k-points) on 16 vCPUs (AMD EPYC).", "Together these used 3.9 vCPU-hours."]}}